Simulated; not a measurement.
{"formula": "Zr2Ni12P7", "space_group": "P-6", "property": "a calculation that gave no result", "of": {"calculation": "a search for hops in a learned potential", "settings": {"ion": "Ni", "by": "vacancy"}}, "method": {"name": "a search for hops in a learned potential, for the crystal as relaxed in r²SCAN", "program": "UPET 0.3.1, and the DFT code"}, "structure": {"cell": {"a": 8.934, "c": 3.571}, "sites": [["Zr", "1a", 0, 0, 0], ["Zr", "1d", "1/3", "2/3", 0.5], ["Ni", "3j", 0.1001, 0.395, 0], ["Ni", "3j", 0.3903, 0.214, 0], ["Ni", "3k", 0.0539, 0.7685, 0.5], ["Ni", "3k", 0.5392, 0.1144, 0.5], ["P", "1e", "2/3", "1/3", 0], ["P", "3j", 0.0791, 0.6276, 0], ["P", "3k", 0.2568, 0.0422, 0.5]], "relaxed_in": "r²SCAN", "starting_structure": "a measured one from the Crystallography Open Database"}, "ground_state": {"method": "r²SCAN", "program": "dft", "energy_above_hull_meV_per_atom": 1, "magnetic_order": "none"}, "notes_on_the_results": {"notes": ["No barrier is given for Ni by vacancies, since the lowest path that was found between Ni's own sites needs a hop of 2.67 Å, while P's lie 2.15 Å from them, so that a cycle of jumps through those, which isn't tried, may be lower. So DFT had no sound path to calculate. The search ran in the learned potential PET-MAD, in a supercell of 63 atoms that repeats every 8.9 Å, with the crystal's lattice held. The vacancy and its saddles were then relaxed again in a cell of 189 atoms (13.9 Å), whose energies are given. The vacancy is lowest at Ni4. It is 0.51 eV higher at Ni2, 0.66 eV higher at Ni1 and 0.72 eV higher at Ni3. Energies are counted from the vacancy's lowest form. The vacancy's lowest hops are one from Ni4 to Ni4, of 2.95 Å in the ab plane, with its saddle at 0.67 eV in the smaller cell; one from Ni4 to Ni2, of 2.67 Å, at 1.25 eV in the smaller cell; one from Ni4 to Ni2, of 2.63 Å, at 1.62 eV in the smaller cell; one from Ni4 to Ni3, of 2.66 Å along ⟨1 −1 0⟩, at 1.62 eV in the smaller cell; one from Ni2 to Ni1, of 2.49 Å along ⟨2 −1 0⟩, at 1.63 eV in the smaller cell. A saddle that is given only for the smaller cell couldn't be followed into the larger. Of 16 candidate hops, 10 were followed to a saddle. As the potential relaxes them, without DFT, the hops that it followed to a saddle cross the crystal along c at 1.25 eV, which fails a check and may be far off. That figure doesn't count as a value. Every barrier, place, length and energy here, but the perfect crystal's, comes from structures that the learned potential relaxed and DFT didn't. Within one search, any second potential only recalculates the energies, with no atom moved, and its figures aren't given here."]}, "run_times": {"this_calculation": ["The learned potential PET-MAD, relaxations and nudged elastic bands for a vacancy's hops, then single points of the smaller cell in PET-OMat (62 atoms, at least 10 paths, minima and saddles relaxed again with 188 atoms): 20 min on 16 vCPUs (AMD EPYC)."]}}